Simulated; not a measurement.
{"material": "amorphous SiO₂/largely crystalline HfO₂ with an oxide layer of 75% Ba and 25% Y", "family": "dipole layers between amorphous silica and largely crystalline hafnia", "design": {"dopant": "Ba", "codopant": "Y", "share": 25}, "added_cations_1e14_per_cm2": {"Ba": 5.44, "Y": 1.81}, "method": "Learned potentials made this structure. NEP89 quenched the two films, and PET-MAD relaxed them, and then, with every mass set to 25 u, melted the middle of the stack at 5000 K, held it at 3200 K for 4.5 ps, cooled it to 1400 K in 9 ps and then to 100 K, and relaxed it. r²SCAN at 500 eV (PAW, Γ point, dipole correction) then relaxed it for up to 12 steps, towards 0.12 eV/Å. Atoms tagged 0 stayed where the potentials put them, and those tagged 2 moved as one body. The undoped stacks' and crystalline oxides' values were calculated beforehand in the DFT code, with the same PAW files. A threshold shift is the vacuum step of a blank, which is the same stack with a layer of HfO₂, less this stack's.", "check_against_measurements": "This method missed its check: for six elements, differences between mean shifts were 0.32 V off, where 0.25 was allowed and predicting no change gives 0.44. That supports a large change's direction, and not its size. The other quantities are unchecked. No measured shift was compared for Ba. Measured with Y alone, in other stacks: −0.14 V for 0.1 nm of its oxide, and −0.22 V for 0.7 nm (Zheng et al., IEEE Transactions on Electron Devices, 2022).", "limits": "There is no silicon channel, gate metal or fixed charge, and the layer was put at the interface by hand. The potentials have no explicit long-range electrostatics. PET-MAD's energies favour large dipoles more than r²SCAN's do, so it probably exaggerates differences between layers. The slab's free faces can set its gap. The melt's height is fixed by an assumed volume for each oxide, which the added thickness mostly repeats.", "note": "This is one small glass. Its step scatters from glass to glass by 0.6 to 1.2 V, depending on the layer, so only the mean of many is a prediction. A state's shares are as the DFT code divides it among the atoms, and another division would give other shares.", "zero_of_the_shifts": "The blank only adds HfO₂ to HfO₂, which should shift nothing, yet its vacuum step lies 0.26 ± 0.05 V from that of the stack with no layer, for an unknown cause. So the zero of these shifts is unsure by about that much, and those from the blank were mostly more negative than the measured ones.", "threshold_shift_of_all_cells_V": {"mean": -1.22, "standard_error": 0.086, "cells": 128, "mean_from_the_stack_with_no_layer": -0.955}, "r2SCAN": {"vacuum_step_hafnia_less_silica_eV": -1.48, "slab_gap_eV": 4.137, "highest_filled_state_shares": {"O": 0.94, "Si": 0.02, "Hf": 0.01, "Y": 0.0, "Ba": 0.03}, "lowest_empty_state_shares": {"O": 0.41, "Si": 0.0, "Hf": 0.59, "Y": 0.0, "Ba": 0.0}, "threshold_shift_V": 0.389, "largest_force_left_eV_per_angstrom": 0.071, "dopants": {"Ba": {"effective_coordination_number": 5.2, "oxygen_bond_angstrom": 2.695, "share_of_its_oxygens_on_Si": 0.62, "share_of_its_oxygens_on_Hf": 0.46}, "Y": {"effective_coordination_number": 4.84, "oxygen_bond_angstrom": 2.249, "share_of_its_oxygens_on_Si": 0.82, "share_of_its_oxygens_on_Hf": 0.45}}, "Si_O_Si_bridges": 39, "oxygens_on_one_Si": 19, "O_O_bonds": 0}, "structure_from_the_learned_potentials": {"cell_angstrom": [10.5, 10.5, 30.0], "elements": "O O O Si O O Si Si O O O O O O Si O O Si Si O O O Si O O Si Si Si Si O O O Si Si O O O O O O O O O Si O Si O O O O O O Si Si Si O Si O Si O Si O O Si O Si Si O O O O O O O Hf Hf O O O Hf O O O Hf O Hf Hf O O O O Hf O Hf O O Hf O Hf O Hf O O Hf O Hf O O O O O O Hf O O O O Hf Hf Hf O O O O O Hf O Hf O O O Hf Hf Hf O O Hf O Hf O O O O O O Y Ba Ba O O Ba Y Ba O Ba O O O O Ba O", "tags": "01010100010011000111100111110000001010000111001100110011100000001111001121211112211112222111111121111222212212222111221122211112121121122122112111111111111111111", "positions_angstrom": [[1.491, 1.993, 8.988], [4.888, 7.856, 13.028], [9.067, 2.102, 5.482], [4.226, 9.074, 12.236], [9.126, 8.83, 7.64], [0.809, 6.288, 11.718], [10.117, 4.784, 8.364], [3.852, 3.66, 6.651], [1.049, 8.034, 7.706], [4.363, 8.695, 10.612], [8.272, 7.332, 5.639], [5.706, 0.946, 8.209], [7.412, 2.416, 9.59], [0.255, 10.176, 9.046], [5.2, 6.271, 7.265], [8.322, 10.027, 5.444], [3.523, 3.583, 8.211], [0.588, 0.995, 9.874], [8.725, 4.719, 12.676], [7.695, 4.874, 13.908], [8.699, 6.089, 11.722], [2.605, 4.09, 5.738], [10.39, 8.672, 8.642], [1.412, 0.481, 11.14], [8.729, 9.518, 16.299], [8.743, 3.026, 10.298], [4.954, 2.567, 16.334], [9.84, 5.174, 17.495], [1.323, 4.971, 6.113], [8.034, 4.657, 5.836], [4.728, 7.453, 6.26], [4.507, 6.543, 8.713], [7.152, 0.854, 8.96], [3.943, 8.838, 6.555], [2.494, 7.077, 10.046], [4.949, 4.838, 6.561], [9.612, 4.379, 9.856], [9.481, 3.463, 7.66], [6.614, 1.457, 5.763], [8.233, 0.871, 7.741], [0.058, 4.29, 5.374], [7.271, 10.312, 10.118], [2.649, 9.361, 12.766], [3.757, 7.844, 9.375], [1.112, 4.947, 7.741], [1.286, 8.006, 6.094], [9.813, 1.817, 10.452], [3.06, 5.323, 12.26], [4.82, 10.1, 6.129], [6.773, 6.34, 7.526], [8.112, 3.498, 11.73], [9.984, 7.767, 9.945], [9.26, 3.594, 6.042], [5.319, 1.043, 6.618], [2.639, 3.115, 9.505], [1.824, 4.44, 10.161], [1.7, 0.235, 12.687], [9.29, 6.03, 7.724], [9.034, 8.709, 6.015], [0.013, 8.662, 5.366], [8.076, 6.075, 6.643], [2.578, 8.879, 5.705], [1.52, 6.485, 5.616], [8.101, 0.973, 6.118], [5.101, 10.386, 12.519], [2.185, 5.81, 10.99], [9.954, 7.138, 11.463], [9.804, 8.192, 12.632], [3.565, 8.89, 8.134], [4.25, 2.17, 6.222], [0.341, 0.03, 13.539], [5.143, 1.003, 16.149], [7.103, 5.553, 23.928], [1.147, 2.392, 18.754], [4.391, 5.79, 24.028], [10.007, 9.082, 20.598], [8.486, 1.594, 15.288], [3.781, 9.876, 18.284], [2.116, 4.262, 14.874], [4.508, 1.888, 24.067], [8.415, 0.439, 24.07], [3.437, 2.633, 10.788], [8.695, 1.335, 21.648], [1.405, 5.97, 19.632], [3.431, 7.67, 16.101], [7.173, 7.481, 23.242], [1.609, 3.746, 22.459], [5.47, 7.503, 24.461], [0.189, 3.671, 24.047], [7.693, 4.17, 20.888], [4.687, 7.944, 19.627], [10.02, 0.352, 15.31], [0.302, 7.326, 20.862], [4.492, 9.963, 20.211], [0.527, 2.154, 21.82], [3.51, 2.888, 17.18], [9.766, 9.261, 23.863], [2.76, 6.634, 21.09], [4.561, 5.999, 20.18], [2.252, 4.138, 20.51], [3.248, 7.955, 17.992], [8.232, 8.239, 24.634], [8.518, 6.363, 22.097], [9.382, 5.29, 23.622], [5.898, 2.137, 22.634], [1.452, 3.381, 16.502], [2.922, 2.297, 22.986], [5.102, 5.577, 22.213], [9.953, 3.99, 16.317], [2.537, 5.203, 23.465], [3.186, 0.18, 24.227], [8.69, 9.194, 22.153], [6.593, 4.059, 22.48], [8.431, 2.364, 18.983], [3.3, 5.95, 18.635], [1.308, 7.83, 18.548], [10.465, 6.95, 24.108], [4.381, 9.117, 23.697], [10.102, 1.61, 19.846], [8.428, 6.245, 20.127], [4.839, 3.838, 24.542], [5.699, 0.198, 24.188], [8.226, 3.477, 23.526], [6.548, 5.964, 19.558], [1.096, 5.059, 17.687], [9.993, 8.559, 17.474], [3.41, 1.237, 20.398], [9.593, 1.982, 23.404], [9.714, 10.308, 18.896], [0.414, 0.533, 24.015], [3.46, 9.595, 21.925], [6.984, 3.806, 18.995], [7.035, 0.297, 22.562], [3.133, 2.784, 19.32], [8.766, 8.004, 19.265], [3.084, 7.531, 23.923], [1.895, 0.401, 22.494], [0.769, 9.239, 16.127], [1.501, 7.008, 22.716], [6.006, 8.952, 22.294], [0.847, 0.012, 20.742], [0.269, 5.237, 22.075], [1.043, 8.977, 22.83], [6.251, 0.253, 20.455], [2.475, 1.505, 13.321], [1.751, 3.53, 12.853], [4.533, 5.898, 14.467], [0.832, 7.004, 14.513], [9.794, 6.678, 16.79], [0.938, 1.56, 15.957], [5.484, 2.246, 12.078], [7.833, 3.563, 15.647], [7.318, 8.872, 12.07], [4.958, 3.863, 19.718], [3.162, 10.292, 15.466], [8.115, 4.888, 17.672], [6.21, 2.968, 17.336], [5.305, 3.438, 15.023], [9.918, 5.277, 19.243], [7.084, 0.288, 17.784], [10.208, 4.269, 13.133]]}, "structure_after_r2SCAN": {"cell_angstrom": [10.5, 10.5, 30.0], "elements": "O O O Si O O Si Si O O O O O O Si O O Si Si O O O Si O O Si Si Si Si O O O Si Si O O O O O O O O O Si O Si O O O O O O Si Si Si O Si O Si O Si O O Si O Si Si O O O O O O O Hf Hf O O O Hf O O O Hf O Hf Hf O O O O Hf O Hf O O Hf O Hf O Hf O O Hf O Hf O O O O O O Hf O O O O Hf Hf Hf O O O O O Hf O Hf O O O Hf Hf Hf O O Hf O Hf O O O O O O Y Ba Ba O O Ba Y Ba O Ba O O O O Ba O", "tags": "01010100010011000111100111110000001010000111001100110011100000001111001121211112211112222111111121111222212212222111221122211112121121122122112111111111111111111", "positions_angstrom": [[1.491, 1.993, 8.988], [5.089, 7.75, 12.927], [9.067, 2.102, 5.482], [4.392, 8.982, 12.196], [9.126, 8.83, 7.64], [0.948, 6.343, 11.732], [10.117, 4.784, 8.364], [3.852, 3.66, 6.651], [1.049, 8.034, 7.706], [4.484, 8.684, 10.564], [8.272, 7.332, 5.639], [5.706, 0.946, 8.209], [7.465, 2.401, 9.632], [0.246, 10.177, 9.041], [5.2, 6.271, 7.265], [8.322, 10.027, 5.444], [3.523, 3.583, 8.211], [0.646, 0.96, 9.89], [8.997, 4.688, 12.65], [8.137, 4.96, 13.973], [8.883, 6.049, 11.697], [2.605, 4.09, 5.738], [10.39, 8.672, 8.642], [1.577, 0.405, 11.064], [9.272, 9.477, 16.279], [8.82, 2.988, 10.336], [5.544, 2.57, 16.277], [10.466, 5.196, 17.423], [1.323, 4.971, 6.113], [8.034, 4.657, 5.836], [4.728, 7.453, 6.26], [4.507, 6.543, 8.713], [7.152, 0.854, 8.96], [3.943, 8.838, 6.555], [2.523, 7.126, 10.038], [4.949, 4.838, 6.561], [9.668, 4.334, 9.854], [9.481, 3.463, 7.66], [6.614, 1.457, 5.763], [8.233, 0.871, 7.741], [0.058, 4.29, 5.374], [7.24, 10.336, 10.14], [2.814, 9.255, 12.71], [3.792, 7.858, 9.366], [1.112, 4.947, 7.741], [1.286, 8.006, 6.094], [9.875, 1.763, 10.508], [3.223, 5.354, 12.181], [4.82, 10.1, 6.129], [6.773, 6.34, 7.526], [8.235, 3.482, 11.782], [10.023, 7.767, 9.947], [9.26, 3.594, 6.042], [5.319, 1.043, 6.618], [2.631, 3.127, 9.495], [1.87, 4.477, 10.137], [1.942, 0.18, 12.604], [9.29, 6.03, 7.724], [9.034, 8.709, 6.015], [0.013, 8.662, 5.366], [8.076, 6.075, 6.643], [2.578, 8.879, 5.705], [1.52, 6.485, 5.616], [8.101, 0.973, 6.118], [5.246, 10.295, 12.548], [2.282, 5.828, 10.967], [10.079, 7.152, 11.469], [9.926, 8.207, 12.634], [3.565, 8.89, 8.134], [4.25, 2.17, 6.222], [0.582, 0.046, 13.453], [5.712, 1.019, 16.009], [7.774, 5.625, 23.844], [1.785, 2.437, 18.659], [5.062, 5.862, 23.944], [10.676, 9.12, 20.519], [8.969, 1.598, 15.386], [4.446, 9.95, 18.219], [2.626, 4.155, 14.769], [5.178, 1.96, 23.984], [9.086, 0.511, 23.986], [3.44, 2.656, 10.784], [9.356, 1.405, 21.568], [2.052, 6.013, 19.533], [4.086, 7.765, 16.056], [7.843, 7.553, 23.158], [2.28, 3.818, 22.375], [6.14, 7.575, 24.377], [0.86, 3.743, 23.964], [8.356, 4.228, 20.804], [5.344, 8.002, 19.582], [10.49, 0.358, 15.298], [0.976, 7.38, 20.786], [5.149, 10.015, 20.143], [1.192, 2.228, 21.729], [4.106, 2.903, 17.106], [10.436, 9.333, 23.779], [3.408, 6.667, 21.002], [5.21, 6.042, 20.093], [2.894, 4.191, 20.412], [3.893, 8.032, 17.936], [8.902, 8.311, 24.551], [9.189, 6.436, 22.013], [10.052, 5.362, 23.538], [6.569, 2.209, 22.551], [2.005, 3.343, 16.458], [3.592, 2.369, 22.902], [5.772, 5.65, 22.129], [10.536, 3.995, 16.268], [3.208, 5.275, 23.381], [3.857, 0.252, 24.143], [9.361, 9.266, 22.069], [7.264, 4.131, 22.396], [9.067, 2.389, 18.908], [3.948, 6.018, 18.538], [1.941, 7.886, 18.458], [11.135, 7.022, 24.024], [5.051, 9.189, 23.614], [10.743, 1.644, 19.765], [9.065, 6.266, 20.048], [5.509, 3.91, 24.458], [6.37, 0.27, 24.104], [8.897, 3.55, 23.442], [7.185, 6.013, 19.477], [1.728, 5.086, 17.591], [10.604, 8.577, 17.421], [4.045, 1.294, 20.336], [10.263, 2.054, 23.321], [10.38, 10.346, 18.804], [1.084, 0.605, 23.931], [4.117, 9.655, 21.85], [7.614, 3.809, 18.934], [7.706, 0.37, 22.478], [3.774, 2.826, 19.244], [9.421, 8.036, 19.214], [3.755, 7.603, 23.84], [2.565, 0.473, 22.41], [1.309, 9.258, 16.003], [2.172, 7.08, 22.632], [6.677, 9.024, 22.211], [1.497, 0.072, 20.667], [0.924, 5.295, 21.987], [1.714, 9.049, 22.747], [6.893, 0.331, 20.374], [2.807, 1.407, 13.19], [2.055, 3.464, 12.782], [4.882, 5.81, 14.458], [1.223, 7.114, 14.352], [10.388, 6.7, 16.73], [1.459, 1.546, 15.88], [5.617, 2.124, 11.93], [8.374, 3.604, 15.636], [7.451, 8.802, 12.049], [5.59, 3.903, 19.66], [3.707, 10.323, 15.343], [8.729, 4.904, 17.631], [6.791, 2.937, 17.309], [5.89, 3.485, 15.004], [10.565, 5.315, 19.163], [7.652, 0.308, 17.679], [10.487, 4.154, 12.976]]}, "run_times": ["melt and quench of 2 cells with the learned potential PET-MAD, 64 runs (161 atoms): 1,936 to 6,638 s each on 4 vCPUs (AMD EPYC, Intel Xeon).", "r²SCAN relaxation, 128 runs (161 atoms): 107 to 960 s each on 16 vCPUs (AMD EPYC, Intel Xeon).", "HSE06 single point, 4 runs (161 atoms): 423 to 945 s each on 16 vCPUs (AMD EPYC, Intel Xeon)."]}